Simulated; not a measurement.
{"formula": "NH4NaPO3F·H2O", "space_group": "Pc", "property": "lattice thermal conductivity", "of": {"temperature_K": 600}, "method": {"name": "the phonons' Boltzmann equation with three-phonon, four-phonon and isotope scattering, and wave-like tunnelling between branches, on forces from r²SCAN+rVV10", "program": "The DFT code, phono3py 4.13 and FourPhonon 1.3, with our own scripts for the force constants", "known_error": "In our tests near 300 K, some in PBEsol, crystals that were too anharmonic for this method or had imaginary modes came out at 0.3 to 4 times the measured value."}, "notes": ["An element's sites are numbered in the order in which the structure lists them.", "Wavevectors q are in the reciprocal axes of the conventional cell.", "The remaining notes are on the crystal's structure and ground state.", "The gap in r²SCAN+rVV10 is typically 20 to 30% too narrow, by our tests."], "caution": "Some of these results are doubtful; see the notes after them.", "values": {"conductivity_W_per_m_K": null}, "structure": {"cell": {"a": 4.842, "b": 8.878, "c": 7.623, "beta": 128.04}, "sites": [["Na", "2a", 0, 0.0394, 0], ["P", "2a", 0.3959, 0.2195, 0.5108], ["O", "2a", 0.067, 0.1735, 0.2853], ["O", "2a", 0.3378, 0.2222, 0.9889], ["O", "2a", 0.4387, 0.3883, 0.5517], ["O", "2a", 0.471, 0.128, 0.7024], ["N", "2a", 0.8935, 0.4476, 0.0109], ["H", "2a", -0.0213, 0.3527, 0.1092], ["H", "2a", 0.1039, 0.494, 0.5415], ["H", "2a", 0.3513, 0.1976, 0.8692], ["H", "2a", 0.5797, 0.2092, 0.1217], ["H", "2a", 0.7329, 0.4155, 0.8447], ["H", "2a", 0.7461, 0.4863, 0.5376], ["F", "2a", 0.7088, 0.1771, 0.5]], "relaxed_in": "r²SCAN+rVV10", "starting_structure": "a measured one from the Crystallography Open Database"}, "ground_state": {"method": "r²SCAN+rVV10", "program": "dft", "energy_above_hull_meV_per_atom": 18, "magnetic_order": "none"}, "notes_on_the_results": {"notes": ["The conductivity isn't settled, since the calculation gives its phonons a mean width of 39.4% of their frequencies, counting none as over 100%, which is too wide for the method, whose limit is 8%. That width may be the method's error, since the crystal has stiff bonds, with phonons up to 3608 cm⁻¹, and where such bonds swing, as in a molecular ion, this method can overstate four-phonon scattering. Without four-phonon scattering, whose calculated rates are unsure once they are so high, the mean width would be 6.5%. The fitted force constants give no imaginary phonon.", "Much of the heat would pass by tunnelling between modes, which this method overestimates in a crystal of weakly bound layers, chains or molecules. The solution itself came to 2.31 W/(m K), as a mean over directions. That and the figures below may be far off, and count as no values. In our tests, crystals that were too anharmonic mostly came out at 0.4 to 0.9 times their measured conductivities, but CuI at 4 times. The force constants were fitted to the forces in 142 randomly displaced supercells, with Born charges found by perturbation theory with r²SCAN.", "By direction, the solution came to 2.28 W/(m K) along a, 1.73 along b and 2.73 along c, and its principal values are 1.73, 2.28 and 2.92. The lowest lies along b. The lowest isn't settled, since much of it is tunnelling between modes, which this method overestimates across weakly bound layers or chains.", "The heat capacity is 3.10 MJ/(m³ K). In displacements as large as classical thermal motion's, the cubic forces are 24% of the harmonic ones. The strongest bonds set that figure, which says little of a loosely held atom. Over all the modes, most of which carry little heat, the phonons' widths are on average 39.4% of their frequencies, and would be 6.5% without four-phonon scattering. Four-phonon collisions make 53% of the scattering of those that carry the heat.", "Half of the heat is carried by phonons below 51 cm⁻¹, and nine tenths below 190, in a spectrum that reaches 3608 and whose widest gap runs from 1774 to 3079. Half is carried by free paths of over 2.0 nm, in modes that hold 0.60% of the heat capacity. Half is carried by phonons that are faster than 2.4 km/s, and half by those that live longer than 0.76 ps. These medians follow whichever modes still carry the heat, so more scattering can raise them.", "By frequency, in steps of 50 cm⁻¹ from zero, the shares of the heat are 49, 32, 6, 3, 3, 1, 0 and 0%, with 5% above 400. By branch, counted from the lowest at each wavevector, the first 6 carry 24, 31, 18, 5, 2 and 1%, and the other 78 together 19%.", "These are the 8 modes with the largest shares of the heat on this mesh of 225 wavevectors, each with its number of equivalent wavevectors, its frequency, speed and lifetime, and their joint share: branch 3 at q = (0, 1/5, 0), ×2, 38 cm⁻¹, 4.8 km/s, 1.5 ps, 3.8%; branch 2 at q = (1/9, 1/5, −1/5), ×4, 35 cm⁻¹, 2.9 km/s, 1.8 ps, 3.5%; branch 3 at q = (1/9, 0, −1/5), ×2, 46 cm⁻¹, 4.6 km/s, 1.2 ps, 3.4%; branch 2 at q = (1/9, 0, −1/5), ×2, 26 cm⁻¹, 2.8 km/s, 2.7 ps, 3.0%; branch 1 at q = (1/9, 1/5, −1/5), ×4, 29 cm⁻¹, 2.4 km/s, 2.3 ps, 2.9%; branch 1 at q = (1/9, 1/5, 0), ×4, 28 cm⁻¹, 2.3 km/s, 2.2 ps, 2.7%; branch 2 at q = (0, 1/5, 1/5), ×4, 39 cm⁻¹, 2.9 km/s, 1.4 ps, 2.6%; branch 2 at q = (0, 1/5, 0), ×2, 22 cm⁻¹, 2.9 km/s, 2.5 ps, 2.3%. The modes nearest Γ also stand for the longer waves that the mesh misses, so their shares, and those of the lowest frequencies, depend on the mesh. The four-phonon rates are sampled at random, so the lifetime and share of a mode that is scattered mostly that way can be far off.", "It would be 15% higher without four-phonon scattering, the same with one isotope of each element, and the same by relaxation times. Tunnelling between modes gives 91% of it, or 2.1 W/(m K), which is left out of the shares of the heat above. In grains of 100 nm, whose walls scatter every phonon, it is 2.30 W/(m K), or 100% as much. That includes 2.1 W/(m K) of tunnelling, which was calculated again with the walls' scattering added to the modes' widths. Of the heat in those grains, tunnelling aside, half is carried below 51 cm⁻¹ and nine tenths below 198, and the lowest three branches carry 72%. Tunnelling isn't calculated again for the mean values without four-phonon scattering and with one isotope of each element, but is held at 2.1 W/(m K).", "By the fitted force constants, the lowest optical mode at Γ is 60 cm⁻¹, moving the atoms mostly along c, with 48% of its kinetic energy on O (18% on O2 and 17% on O4), 22% on F and 18% on P; and the lowest mode of the waves that double the cell, at q = (0, 1/2, 0), is 27 cm⁻¹, with 47% of its kinetic energy on O (17% on O2 and 14% on O4), 19% on P, 15% on Na and 13% on F. Under 40 cm⁻¹ the fit can be off by tens of cm⁻¹, and can hide a weak instability. A mode can be low because its atoms are heavy, so these shares needn't show which atom is held most loosely.", "At 600 K its phonons are strongly damped. Heat then also shifts their frequencies, which is left out, and can change the value by a third or more. The widths and the four-phonon share may be too high, and the conductivity too low, since the crystal has stiff bonds, with phonons up to 3608 cm⁻¹, and where such bonds swing, as in a molecular ion, this method can overstate four-phonon scattering. Hydrogen's zero-point motion is large, and its effect on the force constants is left out. In our test, r²SCAN gave LiH 1.5 times its measured conductivity, and NaH 3 times a pressed pellet's.", "A separate calculation of its harmonic spectrum, by frozen waves, found no imaginary mode at its own wavevectors."]}, "run_times": {"this_property": ["Drawing of randomly displaced supercells: 8 s on 4 vCPUs (AMD EPYC).", "r²SCAN+rVV10 single point, 146 runs: from 6 s (112 atoms, 3 k-points) to 18 s (140 atoms, 6 k-points) on 16 vCPUs, summing to 25 min.", "r²SCAN DFPT permittivity and Born charges with their ground state (28 atoms, 36 k-points, further k-points of its own for the field's response): 19 s on 16 vCPUs (AMD EPYC).", "phono3py and FourPhonon, phonon Boltzmann transport with three-phonon scattering and randomly sampled four-phonon processes, after a fit of force constants to given forces (28 atoms, 225 three-phonon q-points): 19 min on 32 vCPUs (AMD EPYC).", "Together these used 17 vCPU-hours."]}}